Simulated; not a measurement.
{"material": "amorphous Zr₀.₈Nb₀.₂O₂.₁ on GaN", "family": "amorphous insulators on GaN and silicon carbide", "design": {"channel": "GaN", "host": "Zr", "guest": "Nb", "share": 0.2, "nitrogen": 0}, "what": "one periodic stack of amorphous Zr₀.₈Nb₀.₂O₂.₁ and GaN(0001), with two interfaces", "formula": "Ga120Nb6Zr24H18N120O72", "method": "Quenched from the melt with the learned potential PET-MAD, and partly relaxed in r²SCAN with the channel's inner planes held. The barriers use this stack's line-up, HSE06 edges for the channel, and dielectric-dependent PBE0 edges for the vibrating glass. The channel is two mirrored halves, whose backs are capped with hydrogen and face each other across a gap.", "check_against_measurements": {"summary": "Barriers for holes were compared with 18 photoemission values from three groups, mostly of simple oxides on GaN. A change of insulator within one group's values was 0.63 eV off, against 1.03 eV for predicting no change, but among the metal oxides alone it was hardly better than predicting no change. Barriers for electrons failed the same check (1.6 eV off, no better than no change), and oxynitrides, the interface's own dipole and the other properties are unchecked.", "properties": {"barrier for holes": {"bar": "missed, with an error in a change of 0.63 eV, where 0.5 was allowed and predicting no change gives 1.03", "least_change_taken_as_resolved": "0.65 eV"}}, "failed": {"barrier for electrons": "an error in a change of 1.63 eV, against a bar of 0.50 and 1.60 for predicting no change"}}, "known_limit": "Against 12 measured cases on GaN and SiC, ten of this method's conduction edges were within about 0.8 eV, as often high as low. MgO's was about 3 eV too low, and that of an oxide of Al and Ti 1.5 eV too high. So a change in the barrier for electrons between insulators was no better than predicting none.", "caveats": ["By our own rule, a cell is partly crystallised if its cations' strongest Bragg peak is over half a perfect crystal's. Glassy ones have 0.15 to 0.4 of it, and some lie between.", "The hybrid's gaps of these glasses can miss those of real films by about 2 eV either way. Silica's is 9.9 eV against a measured 8.9 (Afanas'ev and Stesmans, 2000), and MgO's barriers on GaN are 2.3 eV for holes and 0.1 for electrons, against a measured 1.2 and 2.8 (Supardan and colleagues, 2019)."], "against_photoemission": "This very pair wasn't compared. In the check's ZrO₂ on GaN, the insulator's conduction edge over the channel's valence edge is 0.32 eV below one group's measured value, and the barrier for holes is 0.75 eV above one group's measured value. This design may miss by another amount.", "quench_ps": 13.8, "partly_crystallised": false, "strongest_bragg_peak_of_the_cations": 0.234, "barriers_ev": {"electrons": 1.135, "holes": 0.98}, "r2scan_gap_at_one_k_point_ev": 2.267, "largest_force_left_ev_angstrom": 0.105, "structure_from_learned_potential": {"lattice_angstrom": [[9.567, 5.524, 0.0], [-9.567, 5.524, 0.0], [0.0, 0.0, 44.358]], "sites_fractional": [["Ga", 0.9981, 0.5003, 0.6323], ["Ga", 0.1575, 0.8316, 0.6334], ["Ga", 0.9993, 0.0018, 0.6341], ["Ga", 0.1631, 0.331, 0.6323], ["Ga", 0.3256, 0.6666, 0.6323], ["Ga", 0.3318, 0.167, 0.6331], ["Ga", 0.4946, 0.5, 0.6332], ["Ga", 0.6633, 0.8306, 0.6315], ["Ga", 0.4974, 0.9974, 0.6332], ["Ga", 0.6623, 0.3358, 0.6318], ["Ga", 0.8286, 0.6639, 0.6314], ["Ga", 0.83, 0.1672, 0.6311], ["N", 0.1613, 0.668, 0.6176], ["N", 0.3292, 0.9968, 0.6198], ["N", 0.164, 0.1648, 0.6179], ["N", 0.3289, 0.5006, 0.6189], ["N", 0.4955, 0.8318, 0.6178], ["N", 0.4962, 0.3341, 0.6179], ["N", 0.6626, 0.6636, 0.6175], ["N", 0.832, 0.0, 0.6189], ["N", 0.6608, 0.1668, 0.6182], ["N", 0.8312, 0.4988, 0.6181], ["N", 0.9935, 0.8336, 0.6181], ["N", 0.9981, 0.3341, 0.6175], ["Ga", 0.166, 0.667, 0.574], ["Ga", 0.3327, 0.9994, 0.5748], ["Ga", 0.1661, 0.1661, 0.5742], ["Ga", 0.3328, 0.5001, 0.5744], ["Ga", 0.4992, 0.8333, 0.574], ["Ga", 0.4992, 0.3334, 0.5741], ["Ga", 0.6659, 0.6658, 0.5738], ["Ga", 0.8338, 0.9999, 0.5743], ["Ga", 0.6655, 0.1665, 0.574], ["Ga", 0.8334, 0.4997, 0.5739], ["Ga", 0.9994, 0.8338, 0.5742], ["Ga", 0.0002, 0.3338, 0.5738], ["N", 0.0, 0.5, 0.5595], ["N", 0.1667, 0.8333, 0.5595], ["N", 0.0, 0.0, 0.5595], ["N", 0.1667, 0.3333, 0.5595], ["N", 0.3333, 0.6667, 0.5595], ["N", 0.3333, 0.1667, 0.5595], ["N", 0.5, 0.5, 0.5595], ["N", 0.6667, 0.8333, 0.5595], ["N", 0.5, 0.0, 0.5595], ["N", 0.6667, 0.3333, 0.5595], ["N", 0.8333, 0.6667, 0.5595], ["N", 0.8333, 0.1667, 0.5595], ["Ga", 0.0, 0.5, 0.5154], ["Ga", 0.1667, 0.8333, 0.5154], ["Ga", 0.0, 0.0, 0.5154], ["Ga", 0.1667, 0.3333, 0.5154], ["Ga", 0.3333, 0.6667, 0.5154], ["Ga", 0.3333, 0.1667, 0.5154], ["Ga", 0.5, 0.5, 0.5154], ["Ga", 0.6667, 0.8333, 0.5154], ["Ga", 0.5, 0.0, 0.5154], ["Ga", 0.6667, 0.3333, 0.5154], ["Ga", 0.8333, 0.6667, 0.5154], ["Ga", 0.8333, 0.1667, 0.5154], ["N", 0.1667, 0.6667, 0.501], ["N", 0.3333, 1.0, 0.501], ["N", 0.1667, 0.1667, 0.501], ["N", 0.3333, 0.5, 0.501], ["N", 0.5, 0.8333, 0.501], ["N", 0.5, 0.3333, 0.501], ["N", 0.6667, 0.6667, 0.501], ["N", 0.8333, 1.0, 0.501], ["N", 0.6667, 0.1667, 0.501], ["N", 0.8333, 0.5, 0.501], ["N", 0.0, 0.8333, 0.501], ["N", 1.0, 0.3333, 0.501], ["Ga", 0.1667, 0.6667, 0.4569], ["Ga", 0.3333, 1.0, 0.4569], ["Ga", 0.1667, 0.1667, 0.4569], ["Ga", 0.3333, 0.5, 0.4569], ["Ga", 0.5, 0.8333, 0.4569], ["Ga", 0.5, 0.3333, 0.4569], ["Ga", 0.6667, 0.6667, 0.4569], ["Ga", 0.8333, 1.0, 0.4569], ["Ga", 0.6667, 0.1667, 0.4569], ["Ga", 0.8333, 0.5, 0.4569], ["Ga", 0.0, 0.8333, 0.4569], ["Ga", 1.0, 0.3333, 0.4569], ["N", 0.0, 0.5, 0.4424], ["N", 0.1667, 0.8333, 0.4424], ["N", 0.0, 0.0, 0.4424], ["N", 0.1667, 0.3333, 0.4424], ["N", 0.3333, 0.6667, 0.4424], ["N", 0.3333, 0.1667, 0.4424], ["N", 0.5, 0.5, 0.4424], ["N", 0.6667, 0.8333, 0.4424], ["N", 0.5, 0.0, 0.4424], ["N", 0.6667, 0.3333, 0.4424], ["N", 0.8333, 0.6667, 0.4424], ["N", 0.8333, 0.1667, 0.4424], ["Ga", 0.0, 0.5, 0.3983], ["Ga", 0.1667, 0.8333, 0.3983], ["Ga", 0.0, 0.0, 0.3983], ["Ga", 0.1667, 0.3333, 0.3983], ["Ga", 0.3333, 0.6667, 0.3983], ["Ga", 0.3333, 0.1667, 0.3983], ["Ga", 0.5, 0.5, 0.3983], ["Ga", 0.6667, 0.8333, 0.3983], ["Ga", 0.5, 0.0, 0.3983], ["Ga", 0.6667, 0.3333, 0.3983], ["Ga", 0.8333, 0.6667, 0.3983], ["Ga", 0.8333, 0.1667, 0.3983], ["N", 0.1667, 0.6667, 0.3839], ["N", 0.3333, 1.0, 0.3839], ["N", 0.1667, 0.1667, 0.3839], ["N", 0.3333, 0.5, 0.3839], ["N", 0.5, 0.8333, 0.3839], ["N", 0.5, 0.3333, 0.3839], ["N", 0.6667, 0.6667, 0.3839], ["N", 0.8333, 1.0, 0.3839], ["N", 0.6667, 0.1667, 0.3839], ["N", 0.8333, 0.5, 0.3839], ["N", 0.0, 0.8333, 0.3839], ["N", 1.0, 0.3333, 0.3839], ["H", 0.3333, 1.0, 0.3609], ["H", 0.1667, 0.1667, 0.3609], ["H", 0.3333, 0.5, 0.3609], ["H", 0.5, 0.8333, 0.3609], ["H", 0.6667, 0.6667, 0.3609], ["H", 0.6667, 0.1667, 0.3609], ["H", 0.8333, 0.5, 0.3609], ["H", 0.0, 0.8333, 0.3609], ["H", 1.0, 0.3333, 0.3609], ["Ga", 0.0033, 0.5004, 0.9989], ["Ga", 0.1703, 0.8341, 0.0012], ["Ga", 0.0026, 1.0, 0.0016], ["Ga", 0.1705, 0.3333, 0.0005], ["Ga", 0.3354, 0.6662, 0.0004], ["Ga", 0.3419, 0.1688, 0.9996], ["Ga", 0.5034, 0.4995, 0.0008], ["Ga", 0.6686, 0.8292, 0.0005], ["Ga", 0.5065, 0.0026, 0.9998], ["Ga", 0.6739, 0.337, 0.0006], ["Ga", 0.8381, 0.6685, 0.0013], ["Ga", 0.8376, 0.1658, 0.0005], ["N", 0.1689, 0.6662, 0.0145], ["N", 0.3383, 0.9999, 0.0141], ["N", 0.1725, 0.1671, 0.0142], ["N", 0.3359, 0.4999, 0.0145], ["N", 0.5024, 0.8323, 0.0142], ["N", 0.5061, 0.3358, 0.0151], ["N", 0.6697, 0.6655, 0.0151], ["N", 0.8342, 0.9972, 0.0151], ["N", 0.6726, 0.1693, 0.0147], ["N", 0.8402, 0.5035, 0.0149], ["N", 0.0047, 0.8351, 0.0153], ["N", 0.0036, 0.334, 0.014], ["Ga", 0.1666, 0.6662, 0.0584], ["Ga", 0.3343, 0.0002, 0.0583], ["Ga", 0.168, 0.1671, 0.0584], ["Ga", 0.3338, 0.5001, 0.0585], ["Ga", 0.5002, 0.8333, 0.0583], ["Ga", 0.501, 0.3338, 0.0586], ["Ga", 0.667, 0.6666, 0.0588], ["Ga", 0.8331, 0.9995, 0.0588], ["Ga", 0.6675, 0.1671, 0.0585], ["Ga", 0.8344, 0.5004, 0.0586], ["Ga", 0.0006, 0.8335, 0.059], ["Ga", 0.0004, 0.3338, 0.0582], ["N", 0.0, 0.5, 0.073], ["N", 0.1667, 0.8333, 0.073], ["N", 0.0, 0.0, 0.073], ["N", 0.1667, 0.3333, 0.073], ["N", 0.3333, 0.6667, 0.073], ["N", 0.3333, 0.1667, 0.073], ["N", 0.5, 0.5, 0.073], ["N", 0.6667, 0.8333, 0.073], ["N", 0.5, 0.0, 0.073], ["N", 0.6667, 0.3333, 0.073], ["N", 0.8333, 0.6667, 0.073], ["N", 0.8333, 0.1667, 0.073], ["Ga", 0.0, 0.5, 0.1171], ["Ga", 0.1667, 0.8333, 0.1171], ["Ga", 0.0, 0.0, 0.1171], ["Ga", 0.1667, 0.3333, 0.1171], ["Ga", 0.3333, 0.6667, 0.1171], ["Ga", 0.3333, 0.1667, 0.1171], ["Ga", 0.5, 0.5, 0.1171], ["Ga", 0.6667, 0.8333, 0.1171], ["Ga", 0.5, 0.0, 0.1171], ["Ga", 0.6667, 0.3333, 0.1171], ["Ga", 0.8333, 0.6667, 0.1171], ["Ga", 0.8333, 0.1667, 0.1171], ["N", 0.1667, 0.6667, 0.1315], ["N", 0.3333, 1.0, 0.1315], ["N", 0.1667, 0.1667, 0.1315], ["N", 0.3333, 0.5, 0.1315], ["N", 0.5, 0.8333, 0.1315], ["N", 0.5, 0.3333, 0.1315], ["N", 0.6667, 0.6667, 0.1315], ["N", 0.8333, 1.0, 0.1315], ["N", 0.6667, 0.1667, 0.1315], ["N", 0.8333, 0.5, 0.1315], ["N", 0.0, 0.8333, 0.1315], ["N", 1.0, 0.3333, 0.1315], ["Ga", 0.1667, 0.6667, 0.1756], ["Ga", 0.3333, 1.0, 0.1756], ["Ga", 0.1667, 0.1667, 0.1756], ["Ga", 0.3333, 0.5, 0.1756], ["Ga", 0.5, 0.8333, 0.1756], ["Ga", 0.5, 0.3333, 0.1756], ["Ga", 0.6667, 0.6667, 0.1756], ["Ga", 0.8333, 1.0, 0.1756], ["Ga", 0.6667, 0.1667, 0.1756], ["Ga", 0.8333, 0.5, 0.1756], ["Ga", 0.0, 0.8333, 0.1756], ["Ga", 1.0, 0.3333, 0.1756], ["N", 0.0, 0.5, 0.1901], ["N", 0.1667, 0.8333, 0.1901], ["N", 0.0, 0.0, 0.1901], ["N", 0.1667, 0.3333, 0.1901], ["N", 0.3333, 0.6667, 0.1901], ["N", 0.3333, 0.1667, 0.1901], ["N", 0.5, 0.5, 0.1901], ["N", 0.6667, 0.8333, 0.1901], ["N", 0.5, 0.0, 0.1901], ["N", 0.6667, 0.3333, 0.1901], ["N", 0.8333, 0.6667, 0.1901], ["N", 0.8333, 0.1667, 0.1901], ["Ga", 0.0, 0.5, 0.2342], ["Ga", 0.1667, 0.8333, 0.2342], ["Ga", 0.0, 0.0, 0.2342], ["Ga", 0.1667, 0.3333, 0.2342], ["Ga", 0.3333, 0.6667, 0.2342], ["Ga", 0.3333, 0.1667, 0.2342], ["Ga", 0.5, 0.5, 0.2342], ["Ga", 0.6667, 0.8333, 0.2342], ["Ga", 0.5, 0.0, 0.2342], ["Ga", 0.6667, 0.3333, 0.2342], ["Ga", 0.8333, 0.6667, 0.2342], ["Ga", 0.8333, 0.1667, 0.2342], ["N", 0.1667, 0.6667, 0.2486], ["N", 0.3333, 1.0, 0.2486], ["N", 0.1667, 0.1667, 0.2486], ["N", 0.3333, 0.5, 0.2486], ["N", 0.5, 0.8333, 0.2486], ["N", 0.5, 0.3333, 0.2486], ["N", 0.6667, 0.6667, 0.2486], ["N", 0.8333, 1.0, 0.2486], ["N", 0.6667, 0.1667, 0.2486], ["N", 0.8333, 0.5, 0.2486], ["N", 0.0, 0.8333, 0.2486], ["N", 1.0, 0.3333, 0.2486], ["H", 0.3333, 1.0, 0.2716], ["H", 0.1667, 0.1667, 0.2716], ["H", 0.3333, 0.5, 0.2716], ["H", 0.5, 0.8333, 0.2716], ["H", 0.6667, 0.6667, 0.2716], ["H", 0.6667, 0.1667, 0.2716], ["H", 0.8333, 0.5, 0.2716], ["H", 0.0, 0.8333, 0.2716], ["H", 1.0, 0.3333, 0.2716], ["O", 0.2157, 0.5574, 0.9074], ["O", 0.8232, 0.7997, 0.9097], ["Zr", 0.1257, 0.7053, 0.8096], ["Zr", 0.1962, 0.1828, 0.7016], ["O", 0.1661, 0.3037, 0.899], ["Zr", 0.758, 0.1764, 0.8769], ["O", 0.8352, 0.2046, 0.8354], ["O", 0.0453, 0.5262, 0.8388], ["O", 0.5765, 0.1068, 0.8476], ["O", 0.3571, 0.4727, 0.7938], ["O", 0.4042, 0.3529, 0.9087], ["O", 0.5471, 0.0114, 0.9596], ["O", 0.6924, 0.5042, 0.9155], ["O", 0.0143, 0.5052, 0.6743], ["Zr", 0.1421, 0.6774, 0.702], ["O", 0.6252, 0.43, 0.7427], ["O", 0.6409, 0.8107, 0.6721], ["O", 0.3267, 0.175, 0.6739], ["O", 0.7464, 0.9564, 0.7833], ["O", 0.0052, 0.505, 0.957], ["Zr", 0.4346, 0.9216, 0.8637], ["Nb", 0.6669, 0.6541, 0.9291], ["O", 0.0752, 0.073, 0.7885], ["Zr", 0.9372, 0.11, 0.7628], ["Zr", 0.9995, 0.8393, 0.9318], ["O", 0.104, 0.3174, 0.7758], ["O", 0.3138, 0.6514, 0.9585], ["O", 0.5086, 0.0646, 0.7789], ["Zr", 0.2919, 0.4958, 0.7499], ["O", 0.6993, 0.3142, 0.7984], ["Zr", 0.528, 0.2799, 0.9288], ["O", 0.3268, 0.8254, 0.7227], ["O", 0.105, 0.0392, 0.907], ["O", 0.2647, 0.1975, 0.8461], ["O", 0.7234, 0.698, 0.7226], ["Zr", 0.9324, 0.8164, 0.7011], ["Zr", 0.2327, 0.2672, 0.8047], ["O", 0.8248, 0.193, 0.6719], ["O", 0.023, 0.7449, 0.7303], ["O", 0.5143, 0.6397, 0.9094], ["Zr", 0.4982, 0.813, 0.6966], ["O", 0.1933, 0.0307, 0.7332], ["Zr", 0.3292, 0.4793, 0.9288], ["Nb", 0.2688, 0.1841, 0.8868], ["O", 0.5909, 0.6974, 0.7881], ["O", 0.3406, 0.5867, 0.8499], ["Zr", 0.639, 0.5081, 0.7], ["O", 0.5134, 0.1661, 0.7292], ["Zr", 0.023, 0.1606, 0.9312], ["O", 0.3058, 0.3491, 0.7299], ["O", 0.8925, 0.9072, 0.7451], ["O", 0.9753, 0.7546, 0.8037], ["Zr", 0.1307, 0.4513, 0.8667], ["Zr", 0.677, 0.9844, 0.9357], ["Zr", 0.6638, 0.0804, 0.8055], ["O", 0.4715, 0.6705, 0.7337], ["Zr", 0.0416, 0.883, 0.7703], ["O", 0.0093, 0.0001, 0.9596], ["Nb", 0.4319, 0.6699, 0.8137], ["O", 0.4941, 0.4958, 0.6747], ["O", 0.6007, 0.9732, 0.8942], ["O", 0.1158, 0.3253, 0.833], ["O", 0.0318, 0.5396, 0.7811], ["O", 0.3939, 0.1235, 0.8953], ["O", 0.8346, 0.2053, 0.7777], ["O", 0.8437, 0.6943, 0.9599], ["O", 0.6595, 0.3489, 0.6748], ["O", 0.0095, 0.1763, 0.7219], ["Nb", 0.2004, 0.701, 0.9311], ["O", 0.222, 0.8857, 0.7806], ["O", 0.1755, 0.3291, 0.9582], ["O", 0.6851, 0.259, 0.9079], ["O", 0.4022, 0.2486, 0.7872], ["O", 0.3192, 0.8369, 0.9069], ["O", 0.1584, 0.8219, 0.9589], ["O", 0.822, 0.2981, 0.7232], ["O", 0.3113, 0.6901, 0.6738], ["O", 0.6679, 0.8175, 0.9579], ["O", 0.3891, 0.1854, 0.9601], ["O", 0.9384, 0.3757, 0.8925], ["Zr", 0.9913, 0.3309, 0.6994], ["Zr", 0.6614, 0.1914, 0.6973], ["O", 0.5244, 0.999, 0.6756], ["O", 0.1407, 0.3057, 0.6735], ["O", 0.8152, 0.6488, 0.674], ["Zr", 0.9765, 0.37, 0.8028], ["Nb", 0.568, 0.2803, 0.7699], ["Nb", 0.6695, 0.8014, 0.7522], ["O", 0.8553, 0.1433, 0.9594], ["O", 0.504, 0.514, 0.9591], ["O", 0.0169, 0.6695, 0.9131], ["O", 0.307, 0.6847, 0.79], ["Zr", 0.3465, 0.9857, 0.7455], ["O", 0.5322, 0.8652, 0.829], ["O", 0.1438, 0.507, 0.7247], ["O", 0.6994, 0.3578, 0.9597], ["Zr", 0.8589, 0.4543, 0.9245], ["O", 0.8578, 0.0975, 0.9044], ["O", 0.109, 0.8032, 0.6742], ["O", 0.2543, 0.8214, 0.844], ["O", 0.6447, 0.9344, 0.7296], ["O", 0.0119, 0.9955, 0.6768]]}, "structure_after_r2scan": {"lattice_angstrom": [[9.567, 5.524, 0.0], [-9.567, 5.524, 0.0], [0.0, 0.0, 44.358]], "sites_fractional": [["Ga", 0.9984, 0.5012, 0.6323], ["Ga", 0.1573, 0.8319, 0.6334], ["Ga", 0.999, 0.0022, 0.6341], ["Ga", 0.163, 0.3315, 0.6322], ["Ga", 0.326, 0.668, 0.6321], ["Ga", 0.331, 0.1676, 0.6331], ["Ga", 0.4949, 0.5005, 0.633], ["Ga", 0.6626, 0.8309, 0.6314], ["Ga", 0.4982, 0.9986, 0.633], ["Ga", 0.6625, 0.3368, 0.6318], ["Ga", 0.829, 0.6654, 0.6315], ["Ga", 0.8302, 0.1688, 0.631], ["N", 0.1612, 0.6686, 0.6175], ["N", 0.3294, 0.9977, 0.6198], ["N", 0.1636, 0.1654, 0.6179], ["N", 0.3289, 0.5015, 0.6189], ["N", 0.4956, 0.8329, 0.6175], ["N", 0.4961, 0.3344, 0.6179], ["N", 0.6628, 0.6643, 0.6175], ["N", 0.8317, 0.001, 0.6189], ["N", 0.6612, 0.1683, 0.618], ["N", 0.8315, 0.5, 0.6181], ["N", 0.9936, 0.8344, 0.618], ["N", 0.9985, 0.3353, 0.6174], ["Ga", 0.166, 0.6672, 0.574], ["Ga", 0.3328, 0.9995, 0.5749], ["Ga", 0.1661, 0.1662, 0.5742], ["Ga", 0.3329, 0.5003, 0.5745], ["Ga", 0.4992, 0.8334, 0.5739], ["Ga", 0.4993, 0.3335, 0.5741], ["Ga", 0.666, 0.666, 0.5739], ["Ga", 0.8339, 0.0001, 0.5744], ["Ga", 0.6655, 0.1668, 0.574], ["Ga", 0.8335, 0.5, 0.574], ["Ga", 0.9994, 0.8339, 0.5742], ["Ga", 0.0004, 0.3341, 0.5739], ["N", 0.0, 0.5, 0.5595], ["N", 0.1667, 0.8333, 0.5595], ["N", 0.0, 0.0, 0.5595], ["N", 0.1667, 0.3333, 0.5595], ["N", 0.3333, 0.6667, 0.5595], ["N", 0.3333, 0.1667, 0.5595], ["N", 0.5, 0.5, 0.5595], ["N", 0.6667, 0.8333, 0.5595], ["N", 0.5, 0.0, 0.5595], ["N", 0.6667, 0.3333, 0.5595], ["N", 0.8333, 0.6667, 0.5595], ["N", 0.8333, 0.1667, 0.5595], ["Ga", 0.0, 0.5, 0.5154], ["Ga", 0.1667, 0.8333, 0.5154], ["Ga", 0.0, 0.0, 0.5154], ["Ga", 0.1667, 0.3333, 0.5154], ["Ga", 0.3333, 0.6667, 0.5154], ["Ga", 0.3333, 0.1667, 0.5154], ["Ga", 0.5, 0.5, 0.5154], ["Ga", 0.6667, 0.8333, 0.5154], ["Ga", 0.5, 0.0, 0.5154], ["Ga", 0.6667, 0.3333, 0.5154], ["Ga", 0.8333, 0.6667, 0.5154], ["Ga", 0.8333, 0.1667, 0.5154], ["N", 0.1667, 0.6667, 0.501], ["N", 0.3333, 1.0, 0.501], ["N", 0.1667, 0.1667, 0.501], ["N", 0.3333, 0.5, 0.501], ["N", 0.5, 0.8333, 0.501], ["N", 0.5, 0.3333, 0.501], ["N", 0.6667, 0.6667, 0.501], ["N", 0.8333, 1.0, 0.501], ["N", 0.6667, 0.1667, 0.501], ["N", 0.8333, 0.5, 0.501], ["N", 0.0, 0.8333, 0.501], ["N", 1.0, 0.3333, 0.501], ["Ga", 0.1667, 0.6667, 0.4569], ["Ga", 0.3333, 1.0, 0.4569], ["Ga", 0.1667, 0.1667, 0.4569], ["Ga", 0.3333, 0.5, 0.4569], ["Ga", 0.5, 0.8333, 0.4569], ["Ga", 0.5, 0.3333, 0.4569], ["Ga", 0.6667, 0.6667, 0.4569], ["Ga", 0.8333, 1.0, 0.4569], ["Ga", 0.6667, 0.1667, 0.4569], ["Ga", 0.8333, 0.5, 0.4569], ["Ga", 0.0, 0.8333, 0.4569], ["Ga", 1.0, 0.3333, 0.4569], ["N", 0.0, 0.5, 0.4424], ["N", 0.1667, 0.8333, 0.4424], ["N", 0.0, 0.0, 0.4424], ["N", 0.1667, 0.3333, 0.4424], ["N", 0.3333, 0.6667, 0.4424], ["N", 0.3333, 0.1667, 0.4424], ["N", 0.5, 0.5, 0.4424], ["N", 0.6667, 0.8333, 0.4424], ["N", 0.5, 0.0, 0.4424], ["N", 0.6667, 0.3333, 0.4424], ["N", 0.8333, 0.6667, 0.4424], ["N", 0.8333, 0.1667, 0.4424], ["Ga", 0.0, 0.5, 0.3983], ["Ga", 0.1667, 0.8333, 0.3983], ["Ga", 0.0, 0.0, 0.3983], ["Ga", 0.1667, 0.3333, 0.3983], ["Ga", 0.3333, 0.6667, 0.3983], ["Ga", 0.3333, 0.1667, 0.3983], ["Ga", 0.5, 0.5, 0.3983], ["Ga", 0.6667, 0.8333, 0.3983], ["Ga", 0.5, 0.0, 0.3983], ["Ga", 0.6667, 0.3333, 0.3983], ["Ga", 0.8333, 0.6667, 0.3983], ["Ga", 0.8333, 0.1667, 0.3983], ["N", 0.1667, 0.6667, 0.3839], ["N", 0.3333, 1.0, 0.3839], ["N", 0.1667, 0.1667, 0.3839], ["N", 0.3333, 0.5, 0.3839], ["N", 0.5, 0.8333, 0.3839], ["N", 0.5, 0.3333, 0.3839], ["N", 0.6667, 0.6667, 0.3839], ["N", 0.8333, 1.0, 0.3839], ["N", 0.6667, 0.1667, 0.3839], ["N", 0.8333, 0.5, 0.3839], ["N", 0.0, 0.8333, 0.3839], ["N", 1.0, 0.3333, 0.3839], ["H", 0.3333, 1.0, 0.3609], ["H", 0.1667, 0.1667, 0.3609], ["H", 0.3333, 0.5, 0.3609], ["H", 0.5, 0.8333, 0.3609], ["H", 0.6667, 0.6667, 0.3609], ["H", 0.6667, 0.1667, 0.3609], ["H", 0.8333, 0.5, 0.3609], ["H", 0.0, 0.8333, 0.3609], ["H", 1.0, 0.3333, 0.3609], ["Ga", 0.0034, 0.5002, 0.999], ["Ga", 0.1701, 0.8335, 0.0011], ["Ga", 0.0026, 0.9996, 0.0011], ["Ga", 0.1705, 0.3329, 0.0002], ["Ga", 0.3355, 0.6656, 0.0005], ["Ga", 0.3415, 0.1675, 0.9992], ["Ga", 0.5032, 0.4989, 0.0006], ["Ga", 0.6686, 0.8292, 0.9998], ["Ga", 0.5065, 0.0023, 0.9994], ["Ga", 0.6737, 0.3365, 0.0007], ["Ga", 0.8377, 0.6682, 0.001], ["Ga", 0.8376, 0.1656, 0.0], ["N", 0.169, 0.6658, 0.0145], ["N", 0.3384, 0.9993, 0.014], ["N", 0.1724, 0.1665, 0.0139], ["N", 0.3361, 0.4993, 0.0144], ["N", 0.503, 0.8322, 0.0139], ["N", 0.5056, 0.3348, 0.0149], ["N", 0.6694, 0.6655, 0.0147], ["N", 0.8343, 0.9969, 0.0146], ["N", 0.6729, 0.1689, 0.0145], ["N", 0.8401, 0.5034, 0.0147], ["N", 0.0044, 0.8347, 0.015], ["N", 0.0037, 0.3337, 0.0138], ["Ga", 0.1666, 0.6662, 0.0584], ["Ga", 0.3344, 0.0002, 0.0582], ["Ga", 0.1679, 0.1669, 0.0582], ["Ga", 0.3336, 0.4999, 0.0585], ["Ga", 0.5005, 0.8334, 0.0581], ["Ga", 0.5007, 0.3336, 0.0585], ["Ga", 0.6669, 0.6667, 0.0586], ["Ga", 0.8331, 0.9994, 0.0585], ["Ga", 0.6675, 0.167, 0.0584], ["Ga", 0.8344, 0.5005, 0.0585], ["Ga", 0.0005, 0.8335, 0.0588], ["Ga", 0.0004, 0.3336, 0.0581], ["N", 0.0, 0.5, 0.073], ["N", 0.1667, 0.8333, 0.073], ["N", 0.0, 0.0, 0.073], ["N", 0.1667, 0.3333, 0.073], ["N", 0.3333, 0.6667, 0.073], ["N", 0.3333, 0.1667, 0.073], ["N", 0.5, 0.5, 0.073], ["N", 0.6667, 0.8333, 0.073], ["N", 0.5, 0.0, 0.073], ["N", 0.6667, 0.3333, 0.073], ["N", 0.8333, 0.6667, 0.073], ["N", 0.8333, 0.1667, 0.073], ["Ga", 0.0, 0.5, 0.1171], ["Ga", 0.1667, 0.8333, 0.1171], ["Ga", 0.0, 0.0, 0.1171], ["Ga", 0.1667, 0.3333, 0.1171], ["Ga", 0.3333, 0.6667, 0.1171], ["Ga", 0.3333, 0.1667, 0.1171], ["Ga", 0.5, 0.5, 0.1171], ["Ga", 0.6667, 0.8333, 0.1171], ["Ga", 0.5, 0.0, 0.1171], ["Ga", 0.6667, 0.3333, 0.1171], ["Ga", 0.8333, 0.6667, 0.1171], ["Ga", 0.8333, 0.1667, 0.1171], ["N", 0.1667, 0.6667, 0.1315], ["N", 0.3333, 1.0, 0.1315], ["N", 0.1667, 0.1667, 0.1315], ["N", 0.3333, 0.5, 0.1315], ["N", 0.5, 0.8333, 0.1315], ["N", 0.5, 0.3333, 0.1315], ["N", 0.6667, 0.6667, 0.1315], ["N", 0.8333, 1.0, 0.1315], ["N", 0.6667, 0.1667, 0.1315], ["N", 0.8333, 0.5, 0.1315], ["N", 0.0, 0.8333, 0.1315], ["N", 1.0, 0.3333, 0.1315], ["Ga", 0.1667, 0.6667, 0.1756], ["Ga", 0.3333, 1.0, 0.1756], ["Ga", 0.1667, 0.1667, 0.1756], ["Ga", 0.3333, 0.5, 0.1756], ["Ga", 0.5, 0.8333, 0.1756], ["Ga", 0.5, 0.3333, 0.1756], ["Ga", 0.6667, 0.6667, 0.1756], ["Ga", 0.8333, 1.0, 0.1756], ["Ga", 0.6667, 0.1667, 0.1756], ["Ga", 0.8333, 0.5, 0.1756], ["Ga", 0.0, 0.8333, 0.1756], ["Ga", 1.0, 0.3333, 0.1756], ["N", 0.0, 0.5, 0.1901], ["N", 0.1667, 0.8333, 0.1901], ["N", 0.0, 0.0, 0.1901], ["N", 0.1667, 0.3333, 0.1901], ["N", 0.3333, 0.6667, 0.1901], ["N", 0.3333, 0.1667, 0.1901], ["N", 0.5, 0.5, 0.1901], ["N", 0.6667, 0.8333, 0.1901], ["N", 0.5, 0.0, 0.1901], ["N", 0.6667, 0.3333, 0.1901], ["N", 0.8333, 0.6667, 0.1901], ["N", 0.8333, 0.1667, 0.1901], ["Ga", 0.0, 0.5, 0.2342], ["Ga", 0.1667, 0.8333, 0.2342], ["Ga", 0.0, 0.0, 0.2342], ["Ga", 0.1667, 0.3333, 0.2342], ["Ga", 0.3333, 0.6667, 0.2342], ["Ga", 0.3333, 0.1667, 0.2342], ["Ga", 0.5, 0.5, 0.2342], ["Ga", 0.6667, 0.8333, 0.2342], ["Ga", 0.5, 0.0, 0.2342], ["Ga", 0.6667, 0.3333, 0.2342], ["Ga", 0.8333, 0.6667, 0.2342], ["Ga", 0.8333, 0.1667, 0.2342], ["N", 0.1667, 0.6667, 0.2486], ["N", 0.3333, 1.0, 0.2486], ["N", 0.1667, 0.1667, 0.2486], ["N", 0.3333, 0.5, 0.2486], ["N", 0.5, 0.8333, 0.2486], ["N", 0.5, 0.3333, 0.2486], ["N", 0.6667, 0.6667, 0.2486], ["N", 0.8333, 1.0, 0.2486], ["N", 0.6667, 0.1667, 0.2486], ["N", 0.8333, 0.5, 0.2486], ["N", 0.0, 0.8333, 0.2486], ["N", 1.0, 0.3333, 0.2486], ["H", 0.3333, 1.0, 0.2716], ["H", 0.1667, 0.1667, 0.2716], ["H", 0.3333, 0.5, 0.2716], ["H", 0.5, 0.8333, 0.2716], ["H", 0.6667, 0.6667, 0.2716], ["H", 0.6667, 0.1667, 0.2716], ["H", 0.8333, 0.5, 0.2716], ["H", 0.0, 0.8333, 0.2716], ["H", 1.0, 0.3333, 0.2716], ["O", 0.2151, 0.5537, 0.9081], ["O", 0.8238, 0.7942, 0.909], ["Zr", 0.1275, 0.709, 0.8103], ["Zr", 0.1969, 0.1871, 0.7021], ["O", 0.1683, 0.3008, 0.8986], ["Zr", 0.762, 0.1783, 0.8769], ["O", 0.8385, 0.2081, 0.8354], ["O", 0.0472, 0.53, 0.8394], ["O", 0.5836, 0.1202, 0.8482], ["O", 0.3543, 0.4765, 0.794], ["O", 0.405, 0.3459, 0.9082], ["O", 0.5446, 0.0104, 0.9591], ["O", 0.691, 0.4999, 0.9151], ["O", 0.0156, 0.508, 0.6741], ["Zr", 0.1428, 0.6807, 0.7022], ["O", 0.6277, 0.4311, 0.7424], ["O", 0.637, 0.8102, 0.6717], ["O", 0.3229, 0.1751, 0.6738], ["O", 0.7459, 0.9598, 0.783], ["O", 0.0059, 0.505, 0.957], ["Zr", 0.4284, 0.9464, 0.8671], ["Nb", 0.6689, 0.6519, 0.929], ["O", 0.0751, 0.0763, 0.7883], ["Zr", 0.9362, 0.1128, 0.7627], ["Zr", 0.0008, 0.8373, 0.9314], ["O", 0.1036, 0.3196, 0.7752], ["O", 0.3145, 0.6495, 0.9587], ["O", 0.5112, 0.07, 0.7784], ["Zr", 0.2927, 0.5018, 0.7509], ["O", 0.6976, 0.3166, 0.7989], ["Zr", 0.5283, 0.2753, 0.929], ["O", 0.3284, 0.8322, 0.7221], ["O", 0.1038, 0.0357, 0.9062], ["O", 0.2629, 0.197, 0.8458], ["O", 0.7222, 0.7011, 0.7225], ["Zr", 0.9329, 0.8198, 0.7016], ["Zr", 0.2344, 0.272, 0.8044], ["O", 0.8272, 0.2, 0.6714], ["O", 0.0239, 0.7474, 0.7303], ["O", 0.5143, 0.6336, 0.9091], ["Zr", 0.4974, 0.8151, 0.6968], ["O", 0.1917, 0.0329, 0.7328], ["Zr", 0.3311, 0.4754, 0.9286], ["Nb", 0.2669, 0.1805, 0.8861], ["O", 0.5865, 0.7021, 0.7886], ["O", 0.3401, 0.5877, 0.8502], ["Zr", 0.6395, 0.5112, 0.7001], ["O", 0.5137, 0.1685, 0.7287], ["Zr", 0.0224, 0.159, 0.931], ["O", 0.3057, 0.356, 0.7298], ["O", 0.8932, 0.909, 0.7454], ["O", 0.9771, 0.7575, 0.8043], ["Zr", 0.1347, 0.4548, 0.8665], ["Zr", 0.6753, 0.9847, 0.9352], ["Zr", 0.663, 0.0858, 0.8063], ["O", 0.471, 0.6754, 0.7338], ["Zr", 0.0423, 0.8869, 0.771], ["O", 0.008, 0.9981, 0.959], ["Nb", 0.4363, 0.6845, 0.8153], ["O", 0.4947, 0.4956, 0.6744], ["O", 0.5986, 0.9746, 0.8937], ["O", 0.1161, 0.3278, 0.8328], ["O", 0.0371, 0.5442, 0.7816], ["O", 0.3918, 0.113, 0.8927], ["O", 0.8348, 0.2096, 0.778], ["O", 0.8421, 0.6916, 0.9594], ["O", 0.6599, 0.3506, 0.6747], ["O", 0.0085, 0.1771, 0.7216], ["Nb", 0.1986, 0.6955, 0.9319], ["O", 0.2217, 0.8862, 0.7802], ["O", 0.1753, 0.3273, 0.9579], ["O", 0.6852, 0.2554, 0.9087], ["O", 0.3993, 0.2495, 0.7859], ["O", 0.3152, 0.8351, 0.9081], ["O", 0.1555, 0.8187, 0.959], ["O", 0.8235, 0.2981, 0.7232], ["O", 0.3127, 0.6942, 0.6733], ["O", 0.6684, 0.8182, 0.957], ["O", 0.385, 0.1796, 0.9593], ["O", 0.938, 0.3759, 0.8923], ["Zr", 0.9934, 0.3346, 0.6995], ["Zr", 0.6625, 0.1937, 0.6973], ["O", 0.528, 0.0028, 0.6751], ["O", 0.1404, 0.3073, 0.6733], ["O", 0.8148, 0.6531, 0.674], ["Zr", 0.9788, 0.3724, 0.8031], ["Nb", 0.5686, 0.2824, 0.77], ["Nb", 0.6691, 0.8048, 0.7525], ["O", 0.8544, 0.1446, 0.9588], ["O", 0.5036, 0.5097, 0.9587], ["O", 0.0164, 0.6669, 0.9129], ["O", 0.3111, 0.693, 0.7905], ["Zr", 0.346, 0.9902, 0.7453], ["O", 0.5302, 0.8759, 0.8293], ["O", 0.1453, 0.5115, 0.7243], ["O", 0.6969, 0.3562, 0.9597], ["Zr", 0.8577, 0.4524, 0.9246], ["O", 0.8583, 0.094, 0.904], ["O", 0.1084, 0.8041, 0.674], ["O", 0.2595, 0.8306, 0.8444], ["O", 0.6481, 0.9372, 0.7292], ["O", 0.0097, 0.9956, 0.6765]]}, "definitions": "The barrier for holes is the channel's valence edge less the insulator's, and that for electrons is the insulator's conduction edge less the channel's. By our own rule, the glass's valence edge passes over one filled level for every 20 anions, which in oxides usually puts it 0.2 to 0.7 eV under the highest, and with nitrogen can put it further. Its conduction edge passes over up to as many empty levels that are spread over fewer than ten atoms.", "run_times": ["r²SCAN and HSE06 on the channel's crystal (4 atoms): 11 s on 16 vCPUs (Intel Xeon).", "melt, quench and vibrations of the glass with PET-MAD, 6 runs (93 atoms): 754 to 887 s each on 4 vCPUs (Intel Xeon).", "r²SCAN relaxation of the glass in the DFT code, 6 runs (93 atoms): 118 to 529 s each on 16 vCPUs (AMD EPYC, Intel Xeon).", "levels of the glass in the DFT code, once with HSE06 and twice with dielectric-dependent PBE0, 6 runs (93 atoms): 171 to 803 s each on 16 vCPUs (AMD EPYC, Intel Xeon).", "melt and quench of the insulator on the channel with PET-MAD, 10 runs (270 atoms): 630 to 1,645 s each on 16 vCPUs (AMD EPYC, Intel Xeon).", "r²SCAN relaxation of the stack in the DFT code, 10 runs (360 atoms): 341 to 605 s each on 16 vCPUs (AMD EPYC, Intel Xeon)."]}